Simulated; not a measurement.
{"formula": "Ni3Cu4", "space_group": "I4/mmm", "property": "relaxed structure and formation energy", "method": {"name": "r²SCAN", "program": "dft", "known_error": "On magnetic metals in our tests, it missed measured formation enthalpies by 0.08 eV per atom and volumes by 2% on average. Its competing phases and elements may have used any of our builds. Put on one zero, their energies agreed within 0.13 meV per atom in nine of ten, but about one magnetic run in fifty ended in another state."}, "notes": ["The hull is built from a list of measured and predicted phases of these elements, in the same method. Most of those were relaxed by a learned potential and then loosely by DFT, which in a few left the potential's cell as it was.", "In our tests the cohesive energies of 22 transition metals missed by 0.4 eV per atom on average, and a compound carries its elements' errors in proportion.", "The states at the Fermi level are averaged over about 0.1 eV.", "A label such as Ni1 counts that element's sites, in the structure's order.", "The formation energy is relative to ferromagnetic fcc Ni and fcc Cu.", "Our list of phases has no other structure of this formula, so none was compared.", "r²SCAN can give a metal moments that are too large, or that the real one lacks, and can choose the wrong order."], "caution": "Some of these results are doubtful; see the notes after them.", "values": {"formation_energy_eV_per_atom": 0.033, "energy_above_hull_meV_per_atom": 33, "cohesive_energy_eV_per_atom": 4.19, "band_gap_eV": 0.0, "states_at_fermi_level_per_eV_per_atom": 0.65, "unenhanced_sommerfeld_coefficient_mJ_per_K2_per_mol_of_atoms": 1.52, "density_g_per_cm3": 9.29, "volume_Å3_per_atom": 10.99, "magnetic_order": "ferromagnetic", "kind_of_order_is_decided_in_this_method": false, "net_moment_μB_per_formula_unit": 1.33, "dimensions_of_bonding": 3, "is_polar": false, "nearest_neighbours_Å": {"Ni–Ni": 2.42, "Ni–Cu": 2.48, "Cu–Cu": 2.49}, "neighbours": {"Ni1": "8 Cu at 2.48 Å and 4 Ni at 2.49 Å [cuboctahedron]", "Ni2": "8 Ni (4 at 2.42 and 4 at 2.49 Å) and 4 Cu at 2.51 Å [cuboctahedron]", "Cu1": "8 Cu (4 at 2.49 and 4 at 2.53 Å) and 4 Ni at 2.51 Å [cuboctahedron]", "Cu2": "4 Ni at 2.48 Å and 8 Cu (4 at 2.49 and 4 at 2.53 Å) [cuboctahedron]"}, "lowest_mixture_of_other_formulas": [{"formula": "Cu", "share_of_atoms": 0.571}, {"formula": "Ni", "share_of_atoms": 0.429}], "energy_above_that_mixture_meV_per_atom": 33}, "structure": {"cell": {"a": 2.492, "c": 24.777}, "sites": [["Ni", "2a", 0, 0, 0], ["Ni", "4e", 0, 0, 0.2835], ["Cu", "4e", 0, 0, 0.1442], ["Cu", "4e", 0, 0, 0.4293]], "relaxed_in": "r²SCAN", "before_relaxation": {"source": "a calculated one from the Alexandria database", "space_group": "I4/mmm", "cell": {"a": 2.891, "c": 19.232}, "sites": [["Ni", "2a", 0, 0, 0], ["Ni", "4e", 0, 0, 0.2831], ["Cu", "4e", 0, 0, 0.1442], ["Cu", "4e", 0, 0, 0.4287]]}}, "notes_on_the_results": {"notes": ["DFT reaches this structure both by itself and after a learned potential has taken the relaxation's first steps. No distortion of lower symmetry was looked for, except any that an order of spins or orbitals brings, so the crystal may be unstable against one.", "The crystal's relaxation moved far from the starting structure.", "The magnetic order is undecided, since the lowest states are too close to rank with confidence."]}, "run_times": {"relaxation_and_ground_state": ["The learned potential PET-OMat, first guess at the structure, which DFT may not use (7 atoms): 13 s on 4 vCPUs (AMD EPYC).", "r²SCAN single point, 14 runs: from 4 s (7 atoms, 400 k-points, light settings) to 77 s (7 atoms, 1,323 k-points, spin-polarised) on 4 vCPUs, summing to 5.2 min.", "r²SCAN relaxation, 3 runs (7 atoms, spin-polarised): from 15 s (256 k-points, 4 steps) to 39 s (243 k-points, 15 steps) on 4 vCPUs, summing to 71 s.", "r²SCAN relaxation (7 atoms, 1,152 k-points, spin-polarised, 5 steps): 13 s on 16 vCPUs (AMD EPYC).", "r²SCAN single point, 8 runs (spin-polarised, light settings): from 54 s (14 atoms, 196 k-points) to 2.4 min (14 atoms, 200 k-points) on 4 vCPUs, summing to 11 min.", "r²SCAN single point, 3 runs (spin-polarised, light settings): from 19 s (14 atoms, 196 k-points) to 1.7 min (28 atoms, 200 k-points) on 16 vCPUs (AMD EPYC), summing to 2.7 min.", "r²SCAN single point with band energies (7 atoms, 1,152 k-points, bands at 289 k-points, spin-polarised): 30 s on 4 vCPUs (AMD EPYC 9R45).", "Together these used 2.0 vCPU-hours."]}}